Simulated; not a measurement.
{"formula": "Cs2ThBr5Cl", "space_group": "I4mm", "property": "lattice thermal conductivity", "of": {"temperature_K": 600}, "method": {"name": "the phonons' Boltzmann equation with three-phonon, four-phonon and isotope scattering, and wave-like tunnelling between branches, on forces from r²SCAN+rVV10", "program": "The DFT code, phono3py 4.13 and FourPhonon 1.3, with our own scripts for the force constants", "known_error": "In our tests near 300 K, some in PBEsol, crystals that were too anharmonic for this method or had imaginary modes came out at 0.3 to 4 times the measured value."}, "notes": ["Br and Cl are ordered here on sites with like surroundings, over which a real sample may mix them at random. The conductivity is the ordered model's. Scattering by disorder is left out, so the disordered alloy's may be several times lower, above all where it mixes unlike masses.", "An element's sites are numbered in the order in which the structure lists them.", "Wavevectors q are in the reciprocal axes of the conventional cell.", "The vibrations are calculated without spin–orbit coupling, which can shift them with such heavy atoms.", "The remaining notes are on the crystal's structure and ground state.", "The gap of a halide in r²SCAN+rVV10 is typically 25 to 35% too narrow, by our tests.", "With spin–orbit coupling a gap in r²SCAN+rVV10 is usually too narrow, so it needn't be nearer the real one than the gap without."], "caution": "Some of these results are doubtful; see the notes after them.", "structure": {"cell": {"a": 7.837, "c": 10.956}, "sites": [["Cs", "4b", 0, 0.5, 0], ["Th", "2a", 0, 0, 0.2479], ["Br", "2a", 0, 0, 0.5063], ["Br", "8c", 0.2557, 0.2557, 0.2512], ["Cl", "2a", 0, 0, 0.0048]], "relaxed_in": "r²SCAN+rVV10", "starting_structure": "a calculated one from the Alexandria database"}, "values": {"conductivity_W_per_m_K": null}, "ground_state": {"method": "r²SCAN+rVV10", "program": "dft", "energy_above_hull_meV_per_atom": 10, "magnetic_order": "none"}, "notes_on_the_results": {"notes": ["The conductivity isn't settled, since in displacements as large as thermal motion's at 600 K the cubic forces are 34.4% of the harmonic ones, and we trust force constants of the lattice at rest only up to 30%. The fitted force constants give no imaginary phonon.", "Its phonons' widths are on average 52.2% of their frequencies, counting none as over 100%, where we trust this perturbation theory only up to 8%. Without four-phonon scattering, whose calculated rates are unsure once they are so high, the mean width would be 20.2%. The solution itself came to 0.14 W/(m K), as a mean over directions. That and the figures below may be far off, and count as no values. In our tests, crystals that were too anharmonic mostly came out at 0.4 to 0.9 times their measured conductivities, but CuI at 4 times. The force constants were fitted to the forces in 132 randomly displaced supercells, with Born charges found by perturbation theory with r²SCAN.", "By direction, the solution came to 0.14 W/(m K) in the plane of a and b, and 0.14 along c.", "The heat capacity is 1.10 MJ/(m³ K). In displacements as large as classical thermal motion's, the cubic forces are 34% of the harmonic ones. The strongest bonds set that figure, which says little of a loosely held atom. Over all the modes, most of which carry little heat, the phonons' widths are on average 52.2% of their frequencies, and would be 20.2% without four-phonon scattering. Four-phonon collisions make 53% of the scattering of those that carry the heat.", "Half of the heat is carried by phonons below 27 cm⁻¹, and nine tenths below 191, in a spectrum that reaches 288 and whose widest gap runs from 210 to 274. Half is carried by free paths of over 0.33 nm, in modes that hold 4.6% of the heat capacity. Half is carried by phonons that are faster than 0.98 km/s, and half by those that live longer than 0.38 ps. These medians follow whichever modes still carry the heat, so more scattering can raise them.", "By frequency, in steps of 25 cm⁻¹ from zero, the shares of the heat are 46, 26, 5, 5, 0, 0, 4, 8 and 5%, with 1% above 225. By branch, counted from the lowest at each wavevector, the first 6 carry 22, 22, 7, 5, 7 and 5%, and the other 21 together 32%.", "These are the 8 modes with the largest shares of the heat on this mesh of 1,134 wavevectors, each with its number of equivalent wavevectors, its frequency, speed and lifetime, and their joint share: branch 2 at q = (1/9, 0, 1/7), ×8, 8 cm⁻¹, 1.2 km/s, 4.1 ps, 2.6%; branch 1 at q = (1/9, 0, 1/7), ×8, 7 cm⁻¹, 1.1 km/s, 3.2 ps, 1.7%; branch 1 at q = (1/9, 0, 0), ×4, 5 cm⁻¹, 1.0 km/s, 5.0 ps, 1.5%; branch 2 at q = (0, 0, 1/7), ×2, 6 cm⁻¹, 1.4 km/s, 5.5 ps, 1.3%; branch 1 at q = (0, 0, 1/7), ×2, 6 cm⁻¹, 1.4 km/s, 5.5 ps, 1.3%; branch 1 at q = (1/9, 1/9, 1/7), ×8, 9 cm⁻¹, 1.2 km/s, 2.1 ps, 1.1%; branch 1 at q = (1/9, 0, 2/7), ×8, 12 cm⁻¹, 1.3 km/s, 1.9 ps, 1.1%; branch 4 at q = (1/9, 1/9, 0), ×4, 14 cm⁻¹, 2.1 km/s, 1.0 ps, 1.0%. The modes nearest Γ also stand for the longer waves that the mesh misses, so their shares, and those of the lowest frequencies, depend on the mesh. The four-phonon rates are sampled at random, so the lifetime and share of a mode that is scattered mostly that way can be far off.", "It would be 37% higher without four-phonon scattering, the same with one isotope of each element, and the same by relaxation times, which treat every collision as resisting the flow. Tunnelling between modes gives 78% of it, or 0.11 W/(m K), which is left out of the shares of the heat above. In grains of 100 nm, whose walls scatter every phonon, it is 0.14 W/(m K), or 100% as much. That includes 0.11 W/(m K) of tunnelling, which was calculated again with the walls' scattering added to the modes' widths. Of the heat in those grains, tunnelling aside, half is carried below 27 cm⁻¹ and nine tenths below 191, and the lowest three branches carry 51%. With tunnelling, the conductivity within such a grain is 0.14 W/(m K) along a, 0.14 along b and 0.14 along c. Tunnelling isn't calculated again for the mean values without four-phonon scattering and with one isotope of each element, but is held at 0.11 W/(m K).", "By the fitted force constants, the lowest optical mode at Γ is 9 cm⁻¹, with 73% of its kinetic energy on Br (54% on Br2 and 19% on Br1) and 19% on Cl; and the lowest mode of the waves that double the cell, at q = (1/2, 1/2, 0), is 17 cm⁻¹, with 78% of its kinetic energy on Br (57% on Br2 and 21% on Br1) and 20% on Cl. Under 40 cm⁻¹ the fit can be off by tens of cm⁻¹, and can hide a weak instability. A mode can be low because its atoms are heavy, so these shares needn't show which atom is held most loosely.", "At 600 K its phonons are strongly damped. Heat then also shifts their frequencies, which is left out, and can change the value by a third or more.", "In its harmonic spectrum, by frozen waves, a mode at Γ or on the zone's boundary is too soft, beside the calculation's noise, to be sure of its frequency or that it's real."]}, "run_times": {"this_property": ["Drawing of randomly displaced supercells: 1 s on 4 vCPUs (AMD EPYC).", "r²SCAN+rVV10 single point, 88 runs: from 13 s (27 atoms, 4 k-points) to 42 s (45 atoms, 2 k-points) on 4 vCPUs, summing to 36 min.", "r²SCAN+rVV10 single point, 48 runs: from 6 s (36 atoms, 4 k-points) to 20 s (36 atoms, 2×2×2 k-mesh) on 16 vCPUs (Intel Xeon), summing to 8.8 min.", "r²SCAN DFPT permittivity and Born charges with their ground state (9 atoms, 3×3×3 k-mesh, further k-points of its own for the field's response): 15 s on 4 vCPUs (Intel Xeon).", "phono3py and FourPhonon, phonon Boltzmann transport with three-phonon scattering and randomly sampled four-phonon processes, after a fit of force constants to given forces (9 atoms, 1,134 three-phonon q-points): 2.9 min on 16 vCPUs (AMD EPYC).", "Together these used 5.5 vCPU-hours."]}}